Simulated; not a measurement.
{"formula": "Ti2MnIr2CuAl2", "space_group": "P-4m2", "property": "electric field gradients and quadrupole couplings", "method": {"name": "r²SCAN", "program": "dft", "known_error": "These runs use's own PAW data, which differ from the ground state's."}, "notes": ["The gradients are for atoms at rest. Vzz is the tensor's principal value of largest size. A coupling is the size of eQVzz/h, for the isotope's tabulated quadrupole moment Q (Stone, IAEA, INDC(NDS)-0833, 2021). A site's number counts its element's sites in the structure's order.", "Spin–orbit coupling is left out, which can move the gradients at and beside Ir. In our tests it moved some heavy elements' by next to nothing, and Bi's in Bi₂Se₃ by over half."], "caution": "Some of these results are doubtful; see the notes after them.", "values": {"sites": {"Ti": {"Vzz_1e21_V_per_m2": 1.36, "asymmetry": 0.94, "isotope": "49Ti", "quadrupole_coupling_size_MHz": 8.14, "highest_NQR_line_MHz": 1.58}, "Mn": {"Vzz_1e21_V_per_m2": -1.57, "asymmetry": 0.0, "isotope": "55Mn", "quadrupole_coupling_size_MHz": 12.5, "highest_NQR_line_MHz": 3.75}, "Ir1": {"Vzz_1e21_V_per_m2": 14.2, "asymmetry": 0.0, "Vzz_axis": "along c", "isotope": "191Ir", "quadrupole_coupling_size_MHz": 281, "highest_NQR_line_MHz": 141}, "Ir2": {"Vzz_1e21_V_per_m2": -16.2, "asymmetry": 0.0, "Vzz_axis": "along c", "isotope": "191Ir", "quadrupole_coupling_size_MHz": 321, "highest_NQR_line_MHz": 160}, "Cu": {"Vzz_1e21_V_per_m2": null}, "Al": {"Vzz_1e21_V_per_m2": -0.76, "asymmetry": 0.57, "isotope": "27Al", "quadrupole_coupling_size_MHz": 2.69, "highest_NQR_line_MHz": 0.764}}}, "structure": {"cell": {"a": 4.23, "c": 6.072}, "sites": [["Ti", "2g", 0, 0.5, 0.2397], ["Mn", "1a", 0, 0, 0], ["Ir", "1b", 0.5, 0.5, 0], ["Ir", "1d", 0, 0, 0.5], ["Cu", "1c", 0.5, 0.5, 0.5], ["Al", "2g", 0, 0.5, 0.7526]], "relaxed_in": "r²SCAN", "starting_structure": "a calculated one from the Open Quantum Materials Database"}, "ground_state": {"method": "r²SCAN", "program": "dft", "energy_above_hull_meV_per_atom": 0, "magnetic_order": "none"}, "notes_on_the_results": {"notes": ["In 10²¹ V/m², Vzz comes out as −0.03 (asymmetry 0.00) at Cu. That isn't given as a value, since it changes much with the k-points.", "By Löwdin's projections in the DFT code, Ir1's d orbitals hold 8.04 electrons, and dxy + dx²−y² − (dxz + dyz)/2 − dz² is −0.09, with z along the axis of Vzz; Ir2's d orbitals hold 8.14 electrons, and dxy + dx²−y² − (dxz + dyz)/2 − dz² is +0.07, with z along the axis of Vzz. These counts move charge from anions to cations, so they compare only between sites with like neighbours, and to about 0.03 electron. A positive imbalance makes Vzz more positive, but uneven p orbitals, which aren't counted, often outweigh it.", "The gradient at Ir1 and Ir2 is less sure than the known error says.", "At Ti, Mn and Al, a coarser mesh of k-points may change the gradient by up to a quarter, or by 0.04 × 10²¹ V/m² where it is small.", "Where the asymmetry is near 1, Vzz's sign and axis say little."]}, "run_times": {"this_property": ["r²SCAN single point with electric field gradients (8 atoms, 3,528 k-points): 98 s on 4 vCPUs (Intel Xeon).", "r²SCAN single point with electric field gradients on a coarser k-mesh as a check (8 atoms, 1,694 k-points): 33 s on 4 vCPUs (Intel Xeon).", "r²SCAN single point (8 atoms, 810 k-points): 34 s on 4 vCPUs (AMD EPYC).", "Together these used 11 vCPU-minutes."]}}